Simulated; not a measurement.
{"formula": "RbSmO2", "space_group": "R-3m", "property": "point defect", "of": {"defect": "Zr on Sm's site"}, "method": {"name": "DD-RSH-CAM supercell at one k-point, with the atoms held where r²SCAN left them after a search in PBEsol, and corrected for its size", "program": "VASP 6.6.1, with our DFT code for the band gap and the permittivities, and pydefect 0.10.1 for the correction", "known_error": "Seventeen donors' levels were 0.19 eV from measured ones on average, but the six deeper than 0.1 eV were 0.4 off and the worst 1.7."}, "notes": ["Charges from +1 to −1 were calculated, in a supercell of 48 atoms whose images lie 9.9 Å apart. There, at one mean-value k-point, away from Γ, VASP relaxed nine defect structures with PBEsol, and then, with r²SCAN, the best at each charge that the defect held. A relaxation stops, often at its first step in the second functional, once it is predicted to gain under 4 meV more in the first or 8 meV in the second, and that gain is counted. One that runs out of steps may have up to 50 meV left. The size correction (after Kumagai and Oba) uses a static permittivity of 10.3 to 19.0 by axis.", "Only the nearest neighbours are listed, so longer bonds may be left out.", "In our tests on nine oxides of Zn, Cd or main-group metals, DD-RSH-CAM's gap was always wider than the measured one, by 0.7 eV on average. So this gap may be too wide, and levels may lie nearer one edge or both than is given.", "The remaining notes are on the crystal's structure and ground state.", "Sm is calculated as trivalent, with its 4f electrons held in the core, so their moment and levels are left out. Its PAW file is pslibrary's, regenerated with an added f projector that was set by agreement with VASP.", "Sm's empty 4f level may really lie below the conduction band, and narrow the gap.", "The gap in r²SCAN is usually too narrow, unless a real 4f level lies inside it."], "caution": "Some of these results are doubtful; see the notes after them.", "values": {"host_band_gap_eV": 6.52, "stable_charges": [1, 0], "further_charges_may_be_stable": true, "transition_levels": [{"charges": "+1/0", "above_valence_band_eV": 6.26, "below_conduction_band_eV": 0.26}]}, "structure": {"cell": {"a": 3.582, "c": 19.619}, "sites": [["Rb", "3a", 0, 0, 0], ["Sm", "3b", 0, 0, 0.5], ["O", "6c", 0, 0, 0.2267]], "relaxed_in": "r²SCAN", "starting_structure": "a measured one from the Crystallography Open Database"}, "ground_state": {"method": "r²SCAN", "program": "our DFT code", "energy_above_hull_meV_per_atom": 0, "magnetic_order_without_4f_moments": "none"}, "notes_on_the_results": {"notes": ["VASP then ran DD-RSH-CAM on two of the defect's structures and on the perfect cell, with the atoms held. Those are the states that were stable in r²SCAN or might become so, with any other spin that lay lowest in PBEsol but that neither of the two could hold, and the hybrid hasn't tested any other charge. The valence-band top is the perfect cell's highest level, moved by r²SCAN's step from its k-point to the true top, and the gap of 6.5 eV is DD-RSH-CAM's by our DFT code. The 4f electrons of Sm are held in the core, so any band edge, level or trapping that they would bring is left out. DD-RSH-CAM's share of exact exchange falls from 100% at short range to 28% at long range, which is the inverse of the crystal's electronic permittivity, and is half way between at 0.4 Å.", "As the Fermi level rises through the gap, the defect's charge goes from +1 to 0. (+1/0) lies 6.26 eV above the valence-band top and 0.26 eV below the conduction-band bottom. No negative state was found to be stable in the gap (but no starting structure put a second electron into the first one's distortion).", "Counting from the valence-band top, the study from r²SCAN's energies, in HSE06's gap of 4.9 eV, has (+1/0) at 4.65 eV. That puts (+1/0) 0.28 eV below HSE06's conduction-band bottom. That study's energy at a charge of 0 isn't plain r²SCAN's, whose self-interaction tends to spread a carrier. The trapped electron's energy is taken from its orbital, as calculated in the same structure without that carrier.", "At a charge of +1, it has 6 O at 2.17 Å, where Sm had 6 O at 2.38 Å. At a charge of 0, with one unpaired electron and 70% of the atoms' spin on one Zr, it has 6 O at 2.19 to 2.28 Å, where Sm had 6 O at 2.38 Å.", "Where Zr has a partly filled d or f shell, its levels are less sure, since its structures and spins come from semilocal functionals, and a hybrid too can misplace such a shell. At a charge of −1 the extra electrons spread widely from each of the search's usual starting structures that settled in PBEsol, whose conduction band lies too low. So three distorted starting structures were relaxed again at a k-point where that band lies 0.27 eV higher. None gave a settled structure with those electrons localised in the gap. A DX centre isn't ruled out.", "Another form of this crystal is 1 meV per atom lower, so this one may be unstable to a distortion that this supercell can't hold."]}, "run_times": {"this_property": ["Our DFT code, r²SCAN DFPT permittivity and Born charges with their ground state (4 atoms, 196 k-points, 256-point k-mesh for the field's response in a reduced basis, 672-point k-mesh for the sum of the electric susceptibility): 92 s on 4 vCPUs (AMD EPYC).", "Our DFT code, RPA@r²SCAN dielectric matrix at one q-point with its ground state (4 atoms, 16 k-points, 652 empty bands, 150 eV screening cutoff): 8 s on 4 vCPUs (Intel Xeon).", "Our DFT code, DD-RSH-CAM single point (4 atoms, 81 k-points): 13 s on 16 vCPUs (Intel Xeon).", "Our DFT code, DD-RSH-CAM's screened stand-in single point with band energies (4 atoms, 81 k-points, bands at 3 k-points): 20 s on 16 vCPUs (Intel Xeon).", "Our DFT code, r²SCAN single point (4 atoms, 196 k-points): 5 s on 4 vCPUs (Intel Xeon).", "Our DFT code, HSE06 single point with band energies (4 atoms, 81 k-points, bands at 3 k-points): 22 s on 16 vCPUs (Intel Xeon).", "Our DFT code, r²SCAN single point with band energies (4 atoms, 256 k-points, bands at 4 k-points): 4 s on 4 vCPUs (Intel Xeon).", "Our DFT code, r²SCAN DFPT Γ-point phonons, permittivity and Born charges with their ground state (4 atoms, 196 k-points, 256-point k-mesh for the field's response in a reduced basis, 672-point k-mesh for the sum of the electric susceptibility): 3.6 min on 4 vCPUs (Intel Xeon).", "pydefect, finite-size charge corrections, 13 runs: 2 s each on 4 vCPUs (Intel Xeon), summing to 26 s.", "Its runs, timed or not, include those on the perfect crystal, and the semilocal search for the defect's structures."]}}